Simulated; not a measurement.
{"formula": "MgCdTeSe", "space_group": "R3m", "property": "Pockels effect", "method": {"name": "r²SCAN perturbation theory for χ⁽²⁾, the Raman tensors and the Born charges, and r²SCAN+rVV10 finite displacements for the vibrations at Γ, in a clamped cell at 0 K and at low optical frequency", "program": "The DFT code, with our own scripts for combining those by Veithen, Gonze and Ghosez's formula", "known_error": "In our tests on three crystals whose gaps in r²SCAN are under 1.5 eV, CdSe's r was 0.9 times the measured one, GaAs's 1.4 times, and CuCl's had the wrong sign."}, "notes": ["r is in Voigt's notation, with x along a and z along c. Symmetry gives the entries that aren't listed, and all change sign in the inverted crystal.", "Each largest value is over all polarisations of the light and directions of the field. The field's sense, which isn't given, is the one that makes r positive, and its parts' signs follow that.", "A field E changes the refractive index n by −n³rE/2.", "The values leave out spin–orbit coupling.", "The remaining notes are on the crystal's structure and ground state.", "The gap in r²SCAN+rVV10 is typically 20 to 30% too narrow, by our tests.", "With spin–orbit coupling a gap in r²SCAN+rVV10 is usually too narrow, so it needn't be nearer the real one than the gap without."], "structure": {"cell": {"a": 4.409, "c": 21.656}, "sites": [["Mg", "3a", 0, 0, 0], ["Cd", "3a", 0, 0, 0.4864], ["Te", "3a", 0, 0, 0.8709], ["Se", "3a", 0, 0, 0.364]], "relaxed_in": "r²SCAN+rVV10", "starting_structure": "a calculated one from the Alexandria database"}, "values": {"largest_r_pm_per_V": 2.98, "largest_n3r_pm_per_V": 39.8, "largest_n3r_over_the_permittivity_along_the_field_pm_per_V": 4.66, "of_the_largest_r": {"light_polarised": "along c", "field": "along c", "electrons_part_pm_per_V": 3.39, "ions_part_pm_per_V": -0.41, "clamped_permittivity_along_the_field": 8.54, "vibrations_that_give_most": [{"frequency_cm-1": 173, "part_pm_per_V": -0.6, "kinetic_energy": "65% on Se and 34% on Cd"}, {"frequency_cm-1": 131, "part_pm_per_V": 0.58, "kinetic_energy": "54% on Te, 32% on Cd and 12% on Se"}, {"frequency_cm-1": 244, "part_pm_per_V": -0.39, "kinetic_energy": "91% on Mg"}]}, "r_pm_per_V": {"r33": 2.98, "r22": -2.23, "r13": -0.96, "r51": -0.79}, "electrons_parts_pm_per_V": {"r33": 3.39, "r22": -1.86, "r13": -0.53, "r51": -0.54}, "ions_parts_pm_per_V": {"r33": -0.41, "r22": -0.37, "r13": -0.43, "r51": -0.25}, "refractive_indices_for_light_polarised": {"across c": 2.408, "along c": 2.374}}, "ground_state": {"method": "r²SCAN+rVV10", "program": "dft", "energy_above_hull_meV_per_atom": 72, "magnetic_order": "none"}, "notes_on_the_results": {"notes": ["The electrons' response keeps r²SCAN's own gap, which is about 1.6 eV on its k-mesh, though a mesh can miss the band edges. The cell is clamped, as above its acoustic resonances, so the part that a piezoelectric strain adds is left out.", "The product n³r is largest for about the same light and field as r.", "The ratio of n³r to the clamped permittivity along the field is largest for about the same light and field as r."]}, "run_times": {"this_property": ["r²SCAN DFPT Raman tensors and χ⁽²⁾ with their ground state (4 atoms, 5×5×5 k-mesh, 10×10×10 k-mesh for the density and further k-points of its own for the field's response): 2.8 min on 16 vCPUs (AMD EPYC).", "r²SCAN+rVV10 finite-difference Γ-point phonons with their ground state (4 atoms, 196 k-points): 22 s on 16 vCPUs (AMD EPYC).", "r²SCAN DFPT permittivity and Born charges with their ground state (4 atoms, 196 k-points, further k-points of its own for the field's response): 46 s on 4 vCPUs (AMD EPYC).", "Together these used 53 vCPU-minutes."]}}